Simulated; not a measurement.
{"formula": "InGa14Al", "space_group": "Amm2", "property": "plasma frequency and Fermi velocity", "method": {"name": "r²SCAN", "program": "The DFT code and BoltzTraP2 26.3.1", "known_error": "In our tests on 28 metals, its plasma frequencies missed the measured ones by 13% in the median and were mostly too high, most of all in the magnets Fe and FeSn, at 1.7 and 2.6 times the measured."}, "notes": ["BoltzTraP2 interpolated the bands from 16456 irreducible k-points. The sums over the Fermi surface are at 300 K, without spin–orbit coupling. The plasma frequency is Drude's, unscreened. All electrons are taken to have one mean free path λ, which isn't calculated. Correlations that make electrons heavier are left out."], "structure": {"cell": {"a": 5.754, "b": 8.903, "c": 11.417}, "sites": [["In", "2a", 0, 0, 0], ["Ga", "2a", 0, 0, 0.254], ["Ga", "2a", 0, 0, 0.4953], ["Ga", "2b", 0.5, 0, -0.0007], ["Ga", "2b", 0.5, 0, 0.2402], ["Ga", "2b", 0.5, 0, 0.4886], ["Ga", "2b", 0.5, 0, 0.7522], ["Ga", "8f", 0.2519, 0.247, 0.3634], ["Ga", "8f", 0.2549, 0.2349, 0.6179], ["Al", "2a", 0, 0, 0.7404]], "relaxed_in": "r²SCAN", "starting_structure": "a calculated one from the Alexandria database"}, "values": {"plasma_frequency_eV": 9.99, "rms_fermi_velocity_1e5_m_per_s": 14.2, "resistivity_times_mean_free_path_1e-16_ohm_m2": 7.31, "lowest_plasma_frequency_eV": 9.55, "highest_plasma_frequency_eV": 10.67, "resistivity_times_mean_free_path_along_best_axis_1e-16_ohm_m2": 6.52, "resistivity_times_mean_free_path_along_worst_axis_1e-16_ohm_m2": 7.8}, "ground_state": {"method": "r²SCAN", "program": "dft", "energy_above_hull_meV_per_atom": 141, "magnetic_order": "none"}, "notes_on_the_results": {"notes": ["The plasma frequency is 10.67 eV along b, 9.70 along c and 9.55 along a, with a root mean square of 9.99. On their own k-mesh, these sums have 0.35 states per eV and atom at the Fermi level.", "The resistivity times λ is 6.52 × 10⁻¹⁶ Ω m² along b, 7.77 along a and 7.80 along c, with a harmonic mean of 7.31."]}, "run_times": {"this_property": ["r²SCAN single point with band energies, 27 runs (16 atoms, 180 k-points): from 14 s (bands at 54 k-points) to 2.9 min (bands at 1,496 k-points) on 16 vCPUs, summing to 50 min.", "BoltzTraP2, band interpolation and Boltzmann transport, 5 runs (16 atoms): from 14 s (12 bands, 54 irreducible k-points) to 47 s (13 bands, 2,178 irreducible k-points) on 4 vCPUs (AMD EPYC), summing to 2.1 min.", "BoltzTraP2, band interpolation and Boltzmann transport, 2 runs (16 atoms, 13 bands): 2.8 min (6,013 irreducible k-points) and 18 min (16,456 irreducible k-points) on 32 vCPUs (AMD EPYC).", "Together these used 24 vCPU-hours."]}}